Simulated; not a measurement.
{"material": "amorphous BGaO₃ on monolayer MoS₂", "family": "amorphous insulators on monolayer channels", "design": {"channel": "MoS2", "host": "Ga", "guest": "B", "share": 0.5, "nitrogen": 0}, "what": "one cell of amorphous BGaO₃", "formula": "Ga25B25O75", "method": "Quenched from the melt with the learned potential PET-MAD, which also gave the vibrations, and relaxed with its cell in r²SCAN (our DFT code). The gap with vibrations is from one snapshot, so its difference from the gap at rest is noisy. A gap is at Γ. It passes over one filled level for every 20 anions, and up to as many empty ones that are spread over fewer than ten atoms. The optical permittivity is from r²SCAN in VASP.", "check_against_measurements": {"summary": "This method failed its check, against 20 barriers for holes by photoemission on MoS₂ and WS₂ of one or more layers. A change of insulator was 1.31 eV off (root mean square), where 0.5 was allowed and predicting no change gives 1.28. The values were 1.0 eV off, and the worst, one each of TiO₂ and ZnO, 2.5 eV. Three changes of channel on silica were 0.95 eV off, against 0.57. Six conduction edges by internal photoemission were from 0.4 eV too low to 1.4 eV too high. These figures are from before hydrogen was tethered to the anions in the melt. The channel's gap, which the barrier for electrons subtracts, is unchecked, as are the density, the permittivity and the bonds.", "properties": {}}, "caveats": ["By our own rule, a cell is partly crystallised if its cations' strongest Bragg peak is over half a perfect crystal's. Glassy ones have 0.15 to 0.4 of it, and some lie between.", "The hybrid's gaps of these glasses can miss those of real films by about 2 eV either way. Silica's is 9.9 eV against a measured 8.9 (Afanas'ev and Stesmans, 2000)."], "quench_ps": 13.8, "partly_crystallised": false, "density_g_cm3": 3.106, "optical_permittivity_zz": 2.494, "gap_ev": {"r2scan": 3.97, "hse06": 5.129, "dielectric_dependent_pbe0": 7.413, "dielectric_dependent_pbe0_with_vibrations": 7.136}, "cations": {"B": {"anions_around": 3.0, "median_bond_angstrom": 1.372}, "Ga": {"anions_around": 4.52, "median_bond_angstrom": 1.889}}, "largest_force_left_ev_angstrom": 0.052, "structure_from_learned_potential": {"lattice_angstrom": [[12.014, 0.0, 0.0], [0.0, 12.014, 0.0], [0.0, 0.0, 12.014]], "sites_fractional": [["O", 0.6453, 0.5211, 0.9309], ["O", 0.2744, 0.0345, 0.5026], ["O", 0.0405, 0.6782, 0.1195], ["O", 0.7251, 0.4537, 0.1211], ["B", 0.4025, 0.4982, 0.8922], ["Ga", 0.5499, 0.1879, 0.1454], ["B", 0.8829, 0.3673, 0.4362], ["B", 0.7971, 0.9326, 0.2433], ["O", 0.6062, 0.5695, 0.2861], ["O", 0.827, 0.9466, 0.707], ["Ga", 0.3389, 0.3045, 0.0148], ["Ga", 0.7209, 0.0137, 0.0457], ["Ga", 0.2082, 0.1618, 0.4567], ["O", 0.6041, 0.2968, 0.2514], ["O", 0.1521, 0.8386, 0.4467], ["O", 0.9071, 0.5641, 0.6706], ["O", 0.9433, 0.7251, 0.3599], ["B", 0.4468, 0.0498, 0.3326], ["B", 0.5503, 0.7206, 0.5714], ["B", 0.939, 0.2227, 0.8621], ["O", 0.6685, 0.1054, 0.7094], ["Ga", 0.5836, 0.43, 0.0342], ["B", 0.1267, 0.8339, 0.9436], ["B", 0.9713, 0.4168, 0.9269], ["O", 0.8004, 0.6545, 0.4803], ["B", 0.6751, 0.226, 0.9353], ["Ga", 0.3321, 0.5461, 0.1006], ["B", 0.2866, 0.9926, 0.6082], ["O", 0.034, 0.6872, 0.5846], ["O", 0.528, 0.7913, 0.4823], ["O", 0.7435, 0.1336, 0.9468], ["O", 0.7452, 0.9253, 0.9179], ["O", 0.8576, 0.8555, 0.1921], ["B", 0.9549, 0.4821, 0.6038], ["O", 0.1429, 0.2287, 0.157], ["Ga", 0.4212, 0.0429, 0.7577], ["O", 0.9121, 0.8859, 0.546], ["O", 0.4982, 0.6231, 0.5782], ["B", 0.5996, 0.1865, 0.7669], ["Ga", 0.24, 0.0474, 0.9383], ["O", 0.6272, 0.7608, 0.6481], ["O", 0.5697, 0.8372, 0.9422], ["O", 0.2817, 0.0553, 0.704], ["B", 0.8531, 0.6561, 0.3817], ["B", 0.5628, 0.2456, 0.3432], ["Ga", 0.8187, 0.9981, 0.4882], ["Ga", 0.9024, 0.7122, 0.1946], ["O", 0.7662, 0.0265, 0.1872], ["Ga", 0.7968, 0.0552, 0.8062], ["O", 0.4166, 0.8549, 0.1227], ["O", 0.2397, 0.0264, 0.0923], ["O", 0.3867, 0.0005, 0.9056], ["O", 0.4284, 0.5197, 0.7874], ["O", 0.9732, 0.2951, 0.4482], ["O", 0.3594, 0.0262, 0.2679], ["O", 0.3381, 0.5673, 0.9524], ["O", 0.6589, 0.2634, 0.8294], ["O", 0.9196, 0.3384, 0.863], ["Ga", 0.0189, 0.79, 0.4772], ["O", 0.4842, 0.5019, 0.1407], ["Ga", 0.3844, 0.8681, 0.4777], ["B", 0.1543, 0.7047, 0.1149], ["Ga", 0.7711, 0.548, 0.0057], ["O", 0.4911, 0.1766, 0.7772], ["O", 0.838, 0.6792, 0.0504], ["O", 0.8646, 0.1343, 0.4583], ["O", 0.5528, 0.3787, 0.6193], ["B", 0.4881, 0.794, 0.2003], ["O", 0.656, 0.4535, 0.4697], ["O", 0.482, 0.9836, 0.4177], ["O", 0.2697, 0.2246, 0.3233], ["O", 0.8684, 0.4357, 0.535], ["O", 0.2104, 0.2802, 0.5456], ["O", 0.8953, 0.1628, 0.7779], ["Ga", 0.2704, 0.8927, 0.1586], ["O", 0.8246, 0.3779, 0.3448], ["O", 0.918, 0.5224, 0.9326], ["O", 0.3268, 0.8855, 0.6139], ["Ga", 0.124, 0.3809, 0.4851], ["B", 0.5262, 0.5844, 0.2135], ["O", 0.1478, 0.9336, 0.8984], ["O", 0.9973, 0.1718, 0.9452], ["B", 0.6203, 0.0181, 0.6379], ["O", 0.5173, 0.1404, 0.3066], ["O", 0.5579, 0.2787, 0.4497], ["O", 0.6209, 0.2709, 0.026], ["O", 0.7604, 0.9233, 0.3579], ["Ga", 0.7434, 0.5404, 0.5615], ["B", 0.6705, 0.8351, 0.8941], ["B", 0.5882, 0.3725, 0.5127], ["O", 0.6741, 0.9884, 0.5413], ["Ga", 0.1963, 0.3452, 0.2485], ["B", 0.9692, 0.1757, 0.4437], ["B", 0.6723, 0.6966, 0.7304], ["B", 0.209, 0.8307, 0.3512], ["O", 0.2758, 0.4024, 0.1235], ["O", 0.322, 0.8134, 0.3527], ["O", 0.0643, 0.4009, 0.987], ["Ga", 0.4813, 0.94, 0.0089], ["B", 0.8789, 0.8628, 0.6579], ["O", 0.06, 0.4583, 0.5976], ["O", 0.401, 0.2053, 0.1122], ["Ga", 0.6102, 0.8933, 0.397], ["O", 0.8253, 0.6022, 0.2837], ["O", 0.0503, 0.7623, 0.8977], ["O", 0.7017, 0.7442, 0.8295], ["O", 0.4411, 0.3957, 0.9458], ["O", 0.0616, 0.1177, 0.428], ["B", 0.9478, 0.6719, 0.6516], ["Ga", 0.2782, 0.1395, 0.1933], ["O", 0.2326, 0.6419, 0.1609], ["O", 0.8894, 0.7581, 0.7002], ["O", 0.1604, 0.8471, 0.2491], ["Ga", 0.7221, 0.4693, 0.2756], ["O", 0.526, 0.9722, 0.6714], ["O", 0.1848, 0.7956, 0.0421], ["Ga", 0.1004, 0.2547, 0.0142], ["Ga", 0.5281, 0.5139, 0.6813], ["Ga", 0.9735, 0.6624, 0.9751], ["O", 0.2363, 0.2087, 0.9425], ["O", 0.6822, 0.5809, 0.7029], ["O", 0.5699, 0.8468, 0.253], ["O", 0.5714, 0.0471, 0.0745], ["O", 0.467, 0.6823, 0.1961], ["O", 0.1377, 0.4381, 0.347]]}, "structure_after_r2scan": {"lattice_angstrom": [[12.678, -0.353, 0.072], [-0.353, 11.715, -0.231], [0.072, -0.231, 11.58]], "sites_fractional": [["O", 0.6639, 0.5163, 0.9176], ["O", 0.2474, 0.0507, 0.5291], ["O", 0.0402, 0.6766, 0.12], ["O", 0.7224, 0.4519, 0.1183], ["B", 0.414, 0.5191, 0.9011], ["Ga", 0.5396, 0.1958, 0.1397], ["B", 0.8772, 0.3695, 0.4373], ["B", 0.7914, 0.9258, 0.2384], ["O", 0.6076, 0.5784, 0.291], ["O", 0.8032, 0.9477, 0.672], ["Ga", 0.346, 0.3211, 0.0201], ["Ga", 0.7036, 0.024, 0.043], ["Ga", 0.1902, 0.1721, 0.4674], ["O", 0.6086, 0.3019, 0.2583], ["O", 0.1573, 0.8344, 0.4613], ["O", 0.902, 0.574, 0.6908], ["O", 0.9494, 0.7236, 0.3542], ["B", 0.4423, 0.0493, 0.3303], ["B", 0.5527, 0.7153, 0.558], ["B", 0.9545, 0.1943, 0.8677], ["O", 0.6691, 0.1035, 0.7], ["Ga", 0.587, 0.4381, 0.0233], ["B", 0.1358, 0.8234, 0.932], ["B", 0.9792, 0.3977, 0.9337], ["O", 0.8135, 0.6521, 0.483], ["B", 0.6662, 0.2323, 0.9286], ["Ga", 0.3354, 0.5701, 0.1212], ["B", 0.2791, 0.018, 0.6306], ["O", 0.0253, 0.6947, 0.5925], ["O", 0.5187, 0.7906, 0.4782], ["O", 0.7328, 0.1458, 0.944], ["O", 0.7307, 0.9344, 0.9071], ["O", 0.8653, 0.8636, 0.1891], ["B", 0.9431, 0.4876, 0.6211], ["O", 0.1572, 0.2321, 0.1545], ["Ga", 0.4303, 0.0147, 0.7491], ["O", 0.9164, 0.8872, 0.5354], ["O", 0.4987, 0.6173, 0.5754], ["B", 0.5981, 0.1825, 0.7541], ["Ga", 0.2555, 0.0476, 0.9099], ["O", 0.6443, 0.7546, 0.6161], ["O", 0.573, 0.8284, 0.9554], ["O", 0.2841, 0.0703, 0.7399], ["B", 0.8574, 0.6569, 0.3775], ["B", 0.5678, 0.2396, 0.3457], ["Ga", 0.8112, 0.9896, 0.4904], ["Ga", 0.9044, 0.7176, 0.1881], ["O", 0.7499, 0.015, 0.1854], ["Ga", 0.7825, 0.0498, 0.7982], ["O", 0.4047, 0.8382, 0.122], ["O", 0.2548, 0.0293, 0.0771], ["O", 0.3944, 0.9807, 0.9003], ["O", 0.4509, 0.5588, 0.8011], ["O", 0.9634, 0.3009, 0.4439], ["O", 0.355, 0.0286, 0.2682], ["O", 0.3524, 0.5844, 0.9686], ["O", 0.6515, 0.2677, 0.8196], ["O", 0.9252, 0.3081, 0.8779], ["Ga", 0.0232, 0.7928, 0.4772], ["O", 0.4979, 0.4942, 0.1383], ["Ga", 0.3905, 0.8679, 0.4879], ["B", 0.1491, 0.7033, 0.1161], ["Ga", 0.7829, 0.536, 0.0004], ["O", 0.4954, 0.1606, 0.7552], ["O", 0.8516, 0.6765, 0.0365], ["O", 0.8621, 0.1286, 0.4556], ["O", 0.5531, 0.3761, 0.6271], ["B", 0.4708, 0.7856, 0.2024], ["O", 0.6537, 0.4464, 0.466], ["O", 0.4752, 0.9875, 0.4187], ["O", 0.264, 0.2276, 0.3341], ["O", 0.8612, 0.4346, 0.5469], ["O", 0.1895, 0.2953, 0.5628], ["O", 0.9054, 0.1257, 0.7858], ["Ga", 0.2689, 0.8969, 0.1511], ["O", 0.8209, 0.3852, 0.3461], ["O", 0.9257, 0.5004, 0.94], ["O", 0.3452, 0.9223, 0.6286], ["Ga", 0.1089, 0.3911, 0.4979], ["B", 0.5289, 0.5774, 0.2188], ["O", 0.1641, 0.9211, 0.8834], ["O", 0.0277, 0.1526, 0.9358], ["B", 0.622, 0.0068, 0.6321], ["O", 0.5165, 0.1378, 0.2979], ["O", 0.5637, 0.261, 0.4599], ["O", 0.6067, 0.2758, 0.018], ["O", 0.7516, 0.9068, 0.3533], ["Ga", 0.7461, 0.5359, 0.5554], ["B", 0.6606, 0.8361, 0.8897], ["B", 0.5899, 0.3641, 0.5184], ["O", 0.6627, 0.9921, 0.5225], ["Ga", 0.202, 0.3515, 0.2586], ["B", 0.9614, 0.1775, 0.4422], ["B", 0.6747, 0.6986, 0.711], ["B", 0.2139, 0.8347, 0.3623], ["O", 0.2879, 0.4181, 0.1394], ["O", 0.3188, 0.8101, 0.3657], ["O", 0.0745, 0.3961, 0.9827], ["Ga", 0.4773, 0.927, 0.0098], ["B", 0.8728, 0.8671, 0.6449], ["O", 0.0415, 0.4629, 0.6158], ["O", 0.4012, 0.2219, 0.1194], ["Ga", 0.6028, 0.8977, 0.3919], ["O", 0.819, 0.6074, 0.2763], ["O", 0.0629, 0.7438, 0.8848], ["O", 0.6884, 0.7509, 0.815], ["O", 0.4431, 0.4089, 0.9368], ["O", 0.0514, 0.1252, 0.4295], ["B", 0.9434, 0.683, 0.6634], ["Ga", 0.2809, 0.1447, 0.1926], ["O", 0.2205, 0.6468, 0.1688], ["O", 0.8866, 0.7739, 0.7067], ["O", 0.1716, 0.862, 0.2597], ["Ga", 0.7126, 0.4664, 0.2779], ["O", 0.5448, 0.9443, 0.6805], ["O", 0.1836, 0.7928, 0.0396], ["Ga", 0.1213, 0.2527, 0.0049], ["Ga", 0.5326, 0.5168, 0.6861], ["Ga", 0.9829, 0.6488, 0.9689], ["O", 0.2532, 0.2169, 0.9387], ["O", 0.6826, 0.5803, 0.6939], ["O", 0.5535, 0.845, 0.2474], ["O", 0.5619, 0.0497, 0.0707], ["O", 0.4511, 0.6664, 0.2106], ["O", 0.1385, 0.4451, 0.3575]]}, "run_times": ["r²SCAN and HSE06 on the channel in our DFT code, 2 runs (3 to 12 atoms): 8 to 30 s each on 16 vCPUs (AMD EPYC, Intel Xeon).", "melt, quench and vibrations of the glass with PET-MAD, 6 runs (125 atoms): 2,624 to 2,868 s each on 4 vCPUs (AMD EPYC).", "r²SCAN relaxation of the glass in our DFT code, 6 runs (125 atoms): 252 to 735 s each on 16 vCPUs (AMD EPYC).", "levels of the glass in our DFT code, once with HSE06 and twice with dielectric-dependent PBE0, 6 runs (125 atoms): 274 to 539 s each on 16 vCPUs (AMD EPYC, Intel Xeon).", "melt and quench of the film with PET-MAD, 16 runs (152 atoms): 1,190 to 2,886 s each on 4 vCPUs (AMD EPYC, Intel Xeon).", "relaxation of the sheet on the film with PET-MAD and D3, 16 runs (188 atoms): 301 to 707 s each on 4 vCPUs (AMD EPYC, Intel Xeon).", "r²SCAN+rVV10 relaxation of the stack in our DFT code, 16 runs (188 atoms): 65 to 284 s each on 16 vCPUs (AMD EPYC, Intel Xeon)."]}